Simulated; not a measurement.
{"step": "Ti(N(CH3)2)4* + H* → Ti(N(CH3)2)3* + HN(CH3)2*", "face": "Ti₅Si₃(0001)", "about": "Part of a network of reactions for the thermal atomic layer deposition of Ti5Si3 on itself. The slab was cut from the crystal at rev-vdW-DF2's lattice (a = 7.444, c = 5.105 Å), and is 7.7 Å thick, with its lowest 53% of atoms held and Si and Ti outermost. In rev-vdW-DF2 it had the lowest surface energy of 13 endings of 3 low-index faces that aren't polar, each in its smallest cell, at chemical potentials midway between those of the film's equilibria with its two neighbouring solids. It's a magnet in rev-vdW-DF2, with up to 0.3 μB on an atom, and the learned potentials that proposed its structures take no spin. In rev-vdW-DF2's tests of this slab with Cl, CO and an adatom, a finer k-mesh than the energies' moved an energy of adsorption by up to 0.005 eV (0.2%), and more held layers by 0.08 eV (3.8%), where the percentages are of those energies' mean size. The moments lie in the slab's held underside, and the calculated crystal has none. They vary by a few μB a cell with the method and the k-mesh, at little cost in energy. r²SCAN+rVV10 would make the clean slab a stronger magnet, and 10 meV an atom lower than without spin, but that state isn't used.", "method": "Plane-wave PAW DFT in our DFT code. rev-vdW-DF2 made the structures and vibrations, from starts that learned potentials proposed, and r²SCAN+rVV10, optB88-vdW and RPBE are single points on those structures. optB88-vdW is close kin to rev-vdW-DF2, so their agreement shows little, and RPBE has no dispersion, so it binds large fragments too weakly. A star marks what is adsorbed. Each fragment is alone in its cell on a clean face, where a film that grows is crowded and rough. Energies are electronic, with no zero-point energy unless they say so. The slab is Ti54Si36, with its lowest 48 atoms held, in a cell of 1.44 nm² by 27.5 Å, with a dipole correction. Its k-mesh is 2×2 shifted for structures and 2×2 shifted for energies, which are extrapolated from a Gaussian smearing of 0.2 eV. Each energy had a search for lower electronic states. rev-vdW-DF2's also tested for a magnet, and the other methods have spin only where it found one. Wavenumbers are with the slab held still, so by the reduced mass the stretch of a bond to one of its atoms is too low, by up to about half where that atom is much the lighter. Reactants and products are each at their lowest found, and apart, from runs that aren't among those timed here. For a metal complex that any cycle doses, a whole silane, H2, O2, O3 and N2O, that is only among the forms in which it lands from the gas. Atoms count as bonded within 1.22 times the sum of their covalent radii plus 0.1 Å, and hollows of different stacking aren't told apart.", "search": "The learned potential PET-MAD began 36 scans and 80 guesses with the bonds half made, and refined the lowest. Another learned potential climbed from 32 copies of the lowest tops. DFT tried 1 of the lowest paths, and a lower one may exist. Moves between sites and conformers are taken to be faster than the step. One calculator jumped between all these structures, which is the likely cause of any warning on its trajectory's energy.", "known_errors": ["Against 15 barriers of small molecules on Ru, Rh, Ir and NiAl, derived from measurements (three are those of functionals that match molecular beams, one of them RPBE), the mean absolute error was 0.41 eV (46% of the mean size) in rev-vdW-DF2, 0.50 (55%) in r²SCAN+rVV10, 0.35 (39%) in optB88-vdW and 0.16 (18%) in RPBE. On average rev-vdW-DF2 put the 7 from the gas 0.56 eV (77%) too low, the 5 splittings on the surface 0.29 eV (31%) too low and the 3 recombinations 0.28 eV (22%) too high. In rev-vdW-DF2, 29 differences between them of over 0.2 eV (0.87 on average) were 58% off, and 86% had the right sign. So rev-vdW-DF2 missed our pass mark (0.2 eV and 25%, with differences under 50% off and 85% right in sign). RPBE met it. Trends between faces are barely tested. No measured case had a halogen, a precursor or a large ligand, or was on Mo or a silicide.", "In all 26 whole reactions that were checked against tabulated enthalpies (of metal halides, carbonyls and RuO₄), all four methods put the way from the gaseous precursor to the film too far uphill, by a mean 1.6 to 1.9 eV a molecule (47% to 57% of the mean size). Their spread doesn't show this error, and how it's shared among the steps is unknown.", "A random 162 steps were searched again on PET-MAD alone, about three times as hard and from another seed. In rev-vdW-DF2 its top was over 0.1 eV lower (about 14% of a typical barrier) in 24, and that much higher in 11. Only 10 of the lower ones were converged saddles that lead to the products, and those were at most 0.5 eV lower.", "As a test of the program alone, VASP made r²SCAN+rVV10 single points on the same structures for 1099 steps of smaller fragments without spin. Its barriers differed from our DFT code's by a mean 0.004 eV (0.6% of their mean size), and by at most 0.03."], "outcome": "On the lowest proposed path DFT couldn't converge this step's saddle, so the barrier is only an estimate, which may be too high or too low. The top is no stationary point: DFT relaxed it with its reacting coordinates held where PET-MAD's path was highest, and with springs on any other bond within the adsorbate that was about to part. ", "reaction_energy_eV": {"rev-vdW-DF2": 0.36, "r²SCAN+rVV10": 0.48, "optB88-vdW": 0.44, "RPBE": 0.08, "range": "0.40 eV, 118% of their mean size (0.12 eV without RPBE)", "signs": "agree"}, "in_rev-vdW-DF2": {"apart": {"Ti(N(CH3)2)4*": "Ti to 3 Ti; N to 1 Ti (×3)", "H*": "H to 3 Ti", "Ti(N(CH3)2)3*": "Ti to 3 Si and 4 Ti; N to 1 Ti (×3)", "HN(CH3)2*": "N to 1 Ti"}, "at_the_top": {"bonds_to_the_slab_Å": {"Ti1–Si(s)": [2.79, 2.87, 2.98], "Ti1–Ti(s)": [2.88, 3.08, 3.12], "N6–Ti(s)": [2.23, 2.31], "C11–Ti(s)": [2.49], "H12–Ti(s)": [2.04], "N15–Ti(s)": [2.14], "N33–Ti(s)": [2.12], "H38–Ti(s)": [1.81, 1.84, 1.95]}, "own_bonds_Å": {"C2–N6": 1.51, "N6–C7": 1.48, "C11–H12": 1.19, "Ti1–N15": 2.16, "C11–N15": 1.45, "N15–C16": 1.48, "Ti1–N24": 1.95, "C20–N24": 1.45, "N24–C25": 1.46, "Ti1–N33": 2.18, "C29–N33": 1.48, "N33–C34": 1.48}, "bader_charge_e": -1.04, "bader_charges_e": {"Ti1": 1.62, "C2": 0.25, "N6": -1.07, "C7": 0.32, "C11": 0.27, "N15": -1.16, "C16": 0.3, "C20": 0.34, "N24": -1.09, "C25": 0.33, "C29": 0.29, "N33": -1.16, "C34": 0.29}, "work_function_eV": {"clean": 4.54, "with_it": 3.4}, "d_band_centre_of_the_bonded_atoms_when_clean_eV": 0.99, "moment_of_the_cell_μB": {"clean": 1.9, "with_it": 2.45}, "largest_move_of_a_slab_atom_Å": 0.35}}, "doubts": ["Some of these results are doubtful; see the notes after them."], "notes_on_the_results": {"doubts": ["Ti(N(CH3)2)4* has no spin in r²SCAN+rVV10, which would make the slab a stronger magnet. Its energy includes rev-vdW-DF2's change with spin less the clean slab's, of 0.00 eV.", "H* has no spin in r²SCAN+rVV10, which would make the slab a stronger magnet. Its energy includes rev-vdW-DF2's change with spin less the clean slab's, of -0.03 eV.", "H* had the program's warning on its electronic state: changed order, unconfirmed state.", "Ti(N(CH3)2)3* has no spin in r²SCAN+rVV10, which would make the slab a stronger magnet. Its energy includes rev-vdW-DF2's change with spin less the clean slab's, of -0.04 eV.", "Ti(N(CH3)2)3* had the program's warning on its electronic state: unconfirmed state.", "HN(CH3)2* has no spin in r²SCAN+rVV10, which would make the slab a stronger magnet. Its energy includes rev-vdW-DF2's change with spin less the clean slab's, of -0.02 eV.", "HN(CH3)2* had the program's warning on its electronic state: unconfirmed state.", "The top has no spin in r²SCAN+rVV10, which would make the slab a stronger magnet. Its energy includes rev-vdW-DF2's change with spin less the clean slab's, of -0.03 eV.", "The top had the program's warning on its electronic state: unconfirmed state."]}, "run_times": ["a search for a fragment's poses with the learned potential PET-MAD (127 atoms): 2,457 s on 16 vCPUs (AMD EPYC).", "a search for a step's saddles with the learned potential PET-MAD (128 atoms): 5,252 s on 16 vCPUs (AMD EPYC).", "rev-vdW-DF2 search for a saddle and its ends in our DFT code, with the learned potential PET-MAD choosing the steps (128 atoms): 37,426 s on 16 vCPUs (Intel Xeon).", "rev-vdW-DF2 relaxation of a slab in our DFT code (90 atoms): 550 s on 16 vCPUs (Intel Xeon).", "rev-vdW-DF2 single point on a slab in our DFT code, with a search for lower electronic states, 5 runs (90 to 128 atoms): 37 to 2,031 s each on 16 vCPUs (AMD EPYC, Intel Xeon).", "r²SCAN+rVV10 single point on a slab in our DFT code, with a search for lower electronic states, 2 runs (90 to 128 atoms): 142 to 652 s each on 16 vCPUs (AMD EPYC, Intel Xeon).", "optB88-vdW single point on a slab in our DFT code, with a search for lower electronic states, 2 runs (90 to 128 atoms): 789 to 834 s each on 16 vCPUs (AMD EPYC).", "RPBE single point on a slab in our DFT code, with a search for lower electronic states, 2 runs (90 to 128 atoms): 937 to 2,989 s each on 16 vCPUs (AMD EPYC, Intel Xeon).", "searches for saddles and their ends with a learned potential, and not DFT (128 atoms): 30 s on one shared H100.", "rev-vdW-DF2 force constants of an adsorbate by finite differences in our DFT code, 7 runs (128 atoms): 1,643 to 4,415 s each on 16 vCPUs (AMD EPYC, Intel Xeon)."]}